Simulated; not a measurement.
{"formula": "ScHfIn2", "space_group": "Cmmm", "property": "electric field gradients and quadrupole couplings", "method": {"name": "r²SCAN", "program": "dft", "known_error": "In our tests on 74 crystals, none a known magnet or with a U, 83 quadrupole couplings lay typically 10% from the measured ones, but small ones can be far off, and in four salts with nearly degenerate d orbitals Fe's Mössbauer splittings were mostly 1.6 to 3 times too large."}, "notes": ["The gradients are for atoms at rest. Vzz is the tensor's principal value of largest size. A coupling is the size of eQVzz/h, for the isotope's tabulated quadrupole moment Q (Stone, IAEA, INDC(NDS)-0833, 2021).", "Spin–orbit coupling is left out, which can move the gradients at and beside Hf and In. In our tests it moved some heavy elements' by next to nothing, and Bi's in Bi₂Se₃ by over half.", "The gradients are those of the magnetic state, whose order, uneven filling of the orbitals or slight distortion can give a site a gradient or an asymmetry that the structure's symmetry forbids. Where it makes a site's atoms differ, the largest is given. An NQR line leaves out the hyperfine field of that order, which would split it.", "The remaining notes are on the crystal's structure and ground state.", "r²SCAN can give a metal moments that are too large, or that the real one lacks, and can choose the wrong order."], "caution": "Some of these results are doubtful; see the notes after them.", "structure": {"cell": {"a": 6.336, "b": 8.808, "c": 3.116}, "sites": [["Sc", "2a", 0, 0, 0], ["Hf", "2b", 0.5, 0, 0], ["In", "4f", 0.25, 0.25, 0.5]], "relaxed_in": "r²SCAN", "starting_structure": "a calculated one from the Alexandria database"}, "values": {"sites": {"Sc": {"Vzz_1e21_V_per_m2": -1.79, "asymmetry": 0.88, "isotope": "45Sc", "quadrupole_coupling_size_MHz": 9.51, "highest_NQR_line_MHz": 1.87}, "Hf": {"Vzz_1e21_V_per_m2": -12.8, "asymmetry": 0.72, "isotope": "177Hf", "quadrupole_coupling_size_MHz": 1046, "highest_NQR_line_MHz": 212}, "In": {"Vzz_1e21_V_per_m2": -14.1, "asymmetry": 0.07, "Vzz_axis": "at 90° to its shortest bond (to In)", "isotope": "115In", "quadrupole_coupling_size_MHz": 264, "highest_NQR_line_MHz": 43.9}}}, "ground_state": {"method": "r²SCAN", "program": "dft", "energy_above_hull_meV_per_atom": 21, "magnetic_order": "antiferromagnetic"}, "notes_on_the_results": {"notes": ["Among the atoms of In, Vzz lies along 2 different directions.", "By Löwdin's projections, In's p orbital along the axis of Vzz holds 0.99 electrons, and the two across it 0.74 each on average. These counts move charge from anions to cations, so they compare only between sites with like neighbours, and to about 0.03 electron. In our tests such counts followed large changes of a gradient, but not always those of about 10%.", "At Sc and Hf, a coarser mesh of k-points may change the gradient by up to a quarter, or by 0.04 × 10²¹ V/m² where it is small.", "Where the asymmetry is near 1, Vzz's sign and axis say little."]}, "run_times": {"this_property": ["r²SCAN single point with electric field gradients, 2 runs (8 atoms, spin-polarised): 33 s (1,050 k-points) and 42 s (2,288 k-points) on 16 vCPUs (AMD EPYC).", "r²SCAN single point (8 atoms, 1,224 k-points, spin-polarised): 47 s on 16 vCPUs (AMD EPYC).", "Together these used 33 vCPU-minutes."]}}